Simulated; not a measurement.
{"formula": "Ti6MoPd", "space_group": "I4/mmm", "property": "relaxed structure and formation energy", "method": {"name": "r²SCAN", "program": "dft", "known_error": "On alloys and other crystals with few anions or none in our tests, it missed measured formation enthalpies by 0.05 eV per atom and volumes by 1.5% on average. Its competing phases and elements may have used any of our builds. Put on one zero, their energies agreed within 0.13 meV per atom in nine of ten, but about one magnetic run in fifty ended in another state."}, "notes": ["A learned potential took the relaxation's first steps, and DFT finished it. No distortion of lower symmetry was looked for, except any that an order of spins or orbitals brings, so the crystal may be unstable against one.", "The hull is built from a list of measured and predicted phases of these elements, in the same method. Most of those were relaxed by a learned potential and then loosely by DFT, which in a few left the potential's cell as it was.", "In our tests the cohesive energies of 22 transition metals missed by 0.4 eV per atom on average, and a compound carries its elements' errors in proportion.", "The states at the Fermi level are averaged over about 0.1 eV.", "A label such as Ti1 counts that element's sites, in the structure's order.", "The formation energy is relative to ω-Ti (lower in r²SCAN than its usual form), bcc Mo and fcc Pd (ferromagnetic in r²SCAN, unlike the real metal; the moments lower that metal by about 10 meV per Pd atom).", "Our list of phases has no other structure of this formula, so none was compared.", "r²SCAN can give a metal moments that are too large, or that the real one lacks, and can choose the wrong order."], "values": {"formation_energy_eV_per_atom": -0.159, "energy_above_hull_meV_per_atom": 56, "cohesive_energy_eV_per_atom": 4.89, "band_gap_eV": 0.0, "states_at_fermi_level_per_eV_per_atom": 1.13, "unenhanced_sommerfeld_coefficient_mJ_per_K2_per_mol_of_atoms": 2.66, "density_g_per_cm3": 6.19, "volume_Å3_per_atom": 16.43, "magnetic_order": "antiferromagnetic", "kind_of_order_is_decided_in_this_method": true, "net_moment_μB_per_formula_unit": 0.0, "dimensions_of_bonding": 3, "is_polar": false, "nearest_neighbours_Å": {"Ti–Mo": 2.71, "Ti–Pd": 2.71, "Ti–Ti": 2.8}, "neighbours": {"Ti1": "12 Ti (4 at 2.80, 4 at 2.88 and 4 at 3.16 Å) and 1 Mo at 3.24 Å", "Ti2": "2 Mo at 2.71 Å, 2 Pd at 2.71 Å and 9 Ti at 2.80 to 3.15 Å", "Mo": "10 Ti (8 at 2.71 and 2 at 3.24 Å) and 4 Pd at 3.15 Å", "Pd": "8 Ti at 2.71 Å and 4 Mo at 3.15 Å"}, "lowest_mixture_of_other_formulas": [{"formula": "Ti2MoPd", "space_group": "P4/mmm", "share_of_atoms": 0.5, "formation_energy_eV_per_atom": -0.43, "structure_is_from": "OQMD"}, {"formula": "Ti", "share_of_atoms": 0.5}], "energy_above_that_mixture_meV_per_atom": 56}, "structure": {"cell": {"a": 4.459, "c": 13.217}, "sites": [["Ti", "4e", 0, 0, 0.2451], ["Ti", "8g", 0, 0.5, 0.117], ["Mo", "2a", 0, 0, 0], ["Pd", "2b", 0, 0, 0.5]], "relaxed_in": "r²SCAN", "before_relaxation": {"source": "a calculated one from the Alexandria database", "space_group": "I4/mmm", "cell": {"a": 4.428, "c": 13.383}, "sites": [["Ti", "4e", 0, 0, 0.2447], ["Ti", "8g", 0, 0.5, 0.1172], ["Mo", "2a", 0, 0, 0], ["Pd", "2b", 0, 0, 0.5]]}}, "run_times": {"relaxation_and_ground_state": ["The learned potential PET-MAD, first guess at the structure, which DFT may not use (8 atoms): 12 s on 4 vCPUs (AMD EPYC).", "r²SCAN single point, 16 runs (8 atoms): from 9 s (392 k-points, light settings) to 74 s (800 k-points, spin-polarised) on 4 vCPUs (AMD EPYC), summing to 6.9 min.", "r²SCAN single point, 3 runs (16 atoms, spin-polarised, light settings): from 13 s to 26 s (both of those: 196 k-points) on 16 vCPUs (AMD EPYC), summing to 64 s.", "r²SCAN relaxation (8 atoms, 288 k-points, 6 steps): 20 s on 4 vCPUs (AMD EPYC).", "r²SCAN relaxation, 2 runs (8 atoms, 288 k-points, spin-polarised): 15 s (5 steps) and 19 s (6 steps) on 16 vCPUs (AMD EPYC).", "r²SCAN single point with band energies (8 atoms, 800 k-points, bands at 172 k-points, spin-polarised): 30 s on 16 vCPUs (AMD EPYC).", "Together these used 64 vCPU-minutes."]}}